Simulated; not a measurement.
{"formula": "InTaOBr2Cl2", "space_group": "C2", "property": "band gap", "method": {"name": "HSE06, without phonons or spin–orbit coupling, but for the values that name the coupling", "program": "dft", "known_error": "In our tests on 25 oxides of early transition metals to which it gave 2 to 4 eV, HSE06 missed the measured gap, mostly an edge of absorption, by 0.4 eV on average, and was usually too wide."}, "notes": ["The change that spin–orbit coupling makes to the gap is from HSE06 made self-consistent with it.", "Coordinates of k are in the reciprocal axes of the conventional cell."], "values": {"band_gap_eV": 2.01, "gap_type": "indirect", "valence_top_at": "zone-boundary point k = (0, 0, 0.5)", "conduction_bottom_at": "zone-boundary point k = (0.5, 0.5, 0)", "least_direct_gap_eV": 2.5, "least_direct_gap_at": "zone-boundary point k = (0, 0, 0.5)", "band_gap_with_spin_orbit_eV": 2.0, "least_direct_gap_with_spin_orbit_eV": 2.41}, "structure": {"cell": {"a": 12.564, "b": 3.868, "c": 7.585, "beta": 107.63}, "sites": [["In", "2a", 0, 0, 0], ["Ta", "2b", 0, 0.4896, 0.5], ["O", "2b", 0, 0.0119, 0.5], ["Br", "4c", 0.1531, 0.5185, 0.8102], ["Cl", "4c", 0.1358, 0.5198, 0.339]], "relaxed_in": "r²SCAN+rVV10", "starting_structure": "a calculated one from the Open Quantum Materials Database"}, "ground_state": {"method": "r²SCAN+rVV10", "program": "dft", "energy_above_hull_meV_per_atom": 35, "band_gap_eV": 1.49, "band_gap_with_spin_orbit_eV": 1.48, "magnetic_order": "none"}, "run_times": {"this_property": ["HSE06 single point with band energies, 2 runs (7 atoms): 5 s (30 k-points, bands at 1 k-point) and 15 s (108 k-points, bands at 4 k-points) on 16 vCPUs (AMD EPYC).", "HSE06+SOC single point with band energies (7 atoms, 30 k-points, bands at 1 k-point): 72 s on 16 vCPUs (Intel Xeon).", "Together these used 25 vCPU-minutes."]}}